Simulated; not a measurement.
{"formula": "Sb2Te3", "space_group": "R-3m", "property": "a dopant's or impurity's charge states, levels and formation energy", "of": {"defect": "Ca on Sb's site"}, "series": ["Guests on Sb's site in Sb2Te3 (R-3m)", "Ca on Sb's site in different crystals"], "results": {"r²SCAN+rVV10": {"method": {"name": "r²SCAN+rVV10 supercell at one k-point, searched from several starting structures in PBEsol, corrected for its size, and set against HSE06's band edges, with the energies of the states that are stable or nearly so from a larger supercell of 95 atoms at four k-points", "program": "VASP 6.6.1 for the supercells and the alignment of the band edges, and our DFT code for the host's permittivities, gap in HSE06 and competing phases, with our own scripts for the search, the relaxations and the size correction", "known_error": "As it's run here, 23 levels of single acceptors were 0.20 eV from measured ones on average, or 48% of their mean depth, and mostly too deep. It gave no value for 1 more, which may be the harder ones. For impurities of all sorts it missed our pass mark in Ge, since it lacked over a fifth of the levels and it often mistook the change from one guest to another: 29 levels were 24% of the gap off on average, and mostly too high. The tests of the method as it's run here weren't blind: the calculation, and our rules for which values count, were refined after results on those cases had been seen, though nothing was fitted to them. With earlier builds and no larger supercell, a blind test missed our pass mark on 15 acceptors, whose depths were 0.20 eV from measured ones on average (75% of the mean depth), and mostly too large. Formation energies were checked only for 8 interstitial 3d metals in Si, and were 0.43 eV (16%) from measured ones on average, and mostly too low.", "formation_energies": "They are VASP's, all lowered by 0.02 eV, which is our DFT code's difference from it on single points at a charge of −1, each with its own elements. That is because VASP's PAW files here are lighter."}, "values": {"host_band_gap_in_HSE06_eV": 0.43, "stable_charges": [0, -1], "transition_levels": [{"charges": "0/-1", "rests_on": "a hydrogen-like model with r²SCAN's band mass", "above_valence_band_eV": 0.0, "below_conduction_band_eV": 0.43, "kind": "shallow acceptor"}], "formation_energy_with_fermi_level_at_valence_band_top_eV": {"0": 0.36, "-1": 0.36}, "formation_energy_with_fermi_level_in_mid_gap_eV": 0.15, "growth_for_these_energies": {"favours_the_defect": "most", "chemical_potentials_from_elements_at_0_K_eV": {"Ca": -3.83, "Sb": -0.33}, "in_equilibrium_with": ["elemental Te", "solid CaTe from the Materials Project"]}}, "bader_charges": {"method": "Bader's partition of r²SCAN+rVV10's density in our DFT code, on VASP's structures and spins, in units of e. They are usually much smaller than formal charges.", "by_the_cell's_charge": {"−1": {"guest": 1.42, "atom_that_it_replaces": 0.59, "nearest_neighbours": [{"element": "Te", "count": 6, "mean_charge": -0.62, "in_the_perfect_crystal": -0.42}]}}}, "second_code": {"method": "Our DFT code repeated the stable states in r²SCAN+rVV10 as single points on VASP's structures and spins, with its own PAW files and its own energies of the elements. It then searched each for a lower electronic state, with the spin free and the atoms held. The structures, the band edges, any change in a larger supercell and any hydrogen-like estimate are taken from the first calculation, so those aren't checked.", "formation_energy_from_the_elements_in_mid_gap": {"VASP_eV": -3.33, "dft_eV": -3.35, "difference_as_percent": -0.6}, "search_by_charge": {"−1": "It found no state more than 0.05 eV lower."}}}, "HSE06": {"method": {"name": "HSE06 supercell at one k-point, with the atoms relaxed from where r²SCAN+rVV10 left them after a search in PBEsol, and corrected for its size, with r²SCAN+rVV10's changes of energy in a larger supercell of 95 atoms at four k-points", "program": "Our DFT code, after the semilocal runs in VASP 6.6.1, with our own scripts for the search, the relaxations and the size correction", "known_error": "As it's run here, 22 levels of single acceptors were 0.12 eV from measured ones on average, or 29% of their mean depth. It gave no value for 2 more, which may be the harder ones. For impurities of all sorts it missed our pass mark in Ge, since it lacked over a fifth of the levels and it often mistook the change from one guest to another: 30 levels were 24% of the gap off on average, and mostly too high. The tests of the method as it's run here weren't blind: the calculation, and our rules for which values count, were refined after results on those cases had been seen, though nothing was fitted to them."}, "values": {"host_band_gap_eV": 0.47, "stable_charges": [0, -1], "transition_levels": [{"charges": "0/-1", "rests_on": "a hydrogen-like model with r²SCAN's band mass", "above_valence_band_eV": 0.0, "below_conduction_band_eV": 0.47, "kind": "shallow acceptor"}]}}, "DD-RSH-CAM": {"method": {"name": "DD-RSH-CAM supercell at one k-point, with the atoms relaxed from where r²SCAN+rVV10 left them after a search in PBEsol, and corrected for its size, with r²SCAN+rVV10's changes of energy in a larger supercell of 95 atoms at four k-points", "program": "Our DFT code, after the semilocal runs in VASP 6.6.1, with our own scripts for the search, the relaxations and the size correction", "known_error": "As it's run here, 20 levels of single acceptors were 0.53 eV from measured ones on average, or 122% of their mean depth, and mostly too deep. We count that as a miss. It gave no value for 4 more, which may be the harder ones. For impurities of all sorts it missed our pass mark in Ge, since it lacked over a fifth of the levels and it often mistook the change from one guest to another: 30 levels were 23% of the gap off on average, and mostly too high. The tests of the method as it's run here weren't blind: the calculation, and our rules for which values count, were refined after results on those cases had been seen, though nothing was fitted to them."}, "values": {"host_band_gap_eV": 0.28, "stable_charges": [0, -1], "transition_levels": [{"charges": "0/-1", "rests_on": "a hydrogen-like model with r²SCAN's band mass", "above_valence_band_eV": 0.0, "below_conduction_band_eV": 0.28, "kind": "shallow acceptor"}]}}}, "agreement": "The functionals r²SCAN+rVV10, HSE06 and DD-RSH-CAM agree that this defect can turn negative (an acceptor level), and that it is stable at a charge of 0 and −1. A level counts here however deep it is, and needn't dope the crystal. The one level that can be compared is (0/−1): r²SCAN+rVV10, HSE06 and DD-RSH-CAM make it shallow by the same hydrogen-like model, and differ by under 1% of the gap. These results aren't independent: the hybrids start from r²SCAN+rVV10's structures and spins, or from each other's, and try no other charge, and r²SCAN+rVV10 takes HSE06's band edges.", "formation_energy_from_the_elements_in_mid_gap": {"about": "The guest comes from its element at 0 K, and any atom that it replaces returns to its own, so no compound limits their chemical potentials. The Fermi level is in the middle of HSE06's gap, and each method has its own lowest charge there. The elements have r²SCAN's structures and magnetic orders in each method, but for weak moments and moves worth under 0.05 eV, and any change that r²SCAN found in a larger supercell is added in each. Unless it's noted otherwise, the r²SCAN and rev-vdW-DF2 values are VASP's, shifted by our DFT code's difference from it on single points in r²SCAN. The HSE06 value comes from the same code and supercells as its levels, with no dispersion forces. The rev-vdW-DF2 value comes from single points in VASP on r²SCAN's structures and spins, at each charge within 0.5 eV of the lowest in r²SCAN. HSE06's and rev-vdW-DF2's formation energies haven't been checked against measurements.", "r²SCAN+rVV10": {"program": "VASP, shifted towards our DFT code", "charge": -1, "energy_eV": -3.35}, "HSE06": {"program": "our DFT code", "charge": -1, "energy_eV": -3.29, "by_charge_with_fermi_level_at_valence_band_top_eV": {"−1": -3.06}}, "rev-vdW-DF2": {"program": "VASP, shifted towards our DFT code", "charge": -1, "energy_eV": -2.94}, "agreement": {"on_the_sign": "they agree", "spread_eV": 0.41, "spread_as_percent_of_the_mean_size": 13}}, "explaining_quantities": {"about": "These are for the first supercell, and the charges that came out stable, except those whose energy is only an estimate. Each functional relaxes from the last one's structure, and stops once it's predicted to gain under 8 meV more (16 in r²SCAN, after its first step), so distances may be a few hundredths of an Å off its own minimum, or still the last one's. One k-point can split bonds that should be equal, by as much as 6% for a soft centre in a narrow gap, and so a splitting of that size doesn't show a real distortion. A guest's move off its site may be false too. Orbitals are Kohn–Sham ones at the supercell's one k-point, which misses the band edges, and count from that functional's own valence-band top with no correction for the cell's charge, so they aren't transition levels. The nearest atoms needn't all be bonded.", "host_band_edges_on_r²SCAN+rVV10's_structure_with_the_mean_potentials_aligned": {"r²SCAN+rVV10": {"valence_band_top_eV": 0.0, "conduction_band_bottom_eV": 0.26}, "HSE06": {"valence_band_top_eV": -0.16, "conduction_band_bottom_eV": 0.27}}, "host_static_permittivity_in_r²SCAN_principal_values": [32.1, 232.4, 232.4], "r²SCAN+rVV10": {"moments_and_shares": "within VASP's atomic spheres", "nearest_atoms_of_the_replaced_atom_Å": {"Te": [2.98, 3.01, 3.02, 3.16, 3.17, 3.17]}, "by_charge": {"-1": {"no_atom_moved_in_this_functional": true, "nearest_atoms_Å": {"Te": [3.12, 3.13, 3.14, 3.14, 3.14, 3.16]}, "guest_off_its_site_Å": 0.07, "largest_move_of_a_host_atom_Å": 0.1, "the_cell's_moment_μB": 0, "highest_filled_orbital": {"eV": -0.3, "percent_on_the_guest": 1}, "lowest_empty_orbital": {"eV": 0.42, "percent_on_the_guest": 0}}}}, "HSE06": {"moments_and_shares": "Hirshfeld's and Voronoi's, in our DFT code", "nearest_atoms_of_the_replaced_atom_Å": {"Te": [2.97, 3.0, 3.0, 3.15, 3.16, 3.16]}, "by_charge": {"-1": {"nearest_atoms_Å": {"Te": [3.14, 3.14, 3.15, 3.15, 3.16, 3.16]}, "guest_off_its_site_Å": 0.06, "largest_move_of_a_host_atom_Å": 0.15, "the_cell's_moment_μB": 0, "highest_filled_orbital": {"eV": -0.28, "percent_on_the_guest": 1}, "lowest_empty_orbital": {"eV": 0.7, "percent_on_the_guest": 0}}}}, "DD-RSH-CAM": {"moments_and_shares": "Hirshfeld's and Voronoi's, in our DFT code", "nearest_atoms_of_the_replaced_atom_Å": {"Te": [2.97, 3.0, 3.01, 3.16, 3.17, 3.17]}, "by_charge": {"-1": {"nearest_atoms_Å": {"Te": [3.14, 3.14, 3.14, 3.15, 3.16, 3.16]}, "guest_off_its_site_Å": 0.07, "largest_move_of_a_host_atom_Å": 0.13, "the_cell's_moment_μB": 0, "highest_filled_orbital": {"eV": -0.29, "percent_on_the_guest": 1}, "lowest_empty_orbital": {"eV": 0.52, "percent_on_the_guest": 0}}}}}, "structure": {"host": {"relaxed_in": "r²SCAN+rVV10", "relaxed_by": "our DFT code", "cell": {"a": 4.286, "c": 30.922}, "sites": [["Sb", "6c", 0, 0, 0.3973], ["Te", "3a", 0, 0, 0], ["Te", "6c", 0, 0, 0.2145]], "starting_structure": "a measured one from the Crystallography Open Database"}, "defect_in_r²SCAN+rVV10": {"supercell_vectors_Å": [[10.716, -3.712, 0.0], [-4.286, 2.475, -10.307], [0.0, 14.849, 0.0]], "the_16_nearest_atoms_from_the_guest_by_charge_Å": {"-1": [["Te", 2.2, -1.26, 1.83], ["Te", -2.23, -1.26, 1.79], ["Te", -2.16, 1.25, -1.91], ["Te", -0.03, 2.59, 1.79], ["Te", 2.16, 1.25, -1.91], ["Te", 0.01, -2.49, -1.94], ["Sb", -4.25, -0.02, 0.09], ["Sb", 2.11, 3.7, 0.09], ["Sb", -2.17, -3.68, 0.11], ["Sb", 2.15, -3.69, 0.11], ["Sb", 4.27, -0.05, 0.15], ["Sb", -2.12, 3.72, 0.12], ["Sb", 0.01, 2.47, -3.87], ["Sb", 2.14, -1.23, -3.89], ["Sb", -2.14, -1.23, -3.9], ["Te", -0.03, -4.92, 1.78]]}}}, "notes": {"on all the methods": ["Charges from +1 to −1 were calculated, in a supercell of 50 atoms whose images lie 11.3 Å apart. There, at one mean-value k-point, away from Γ, VASP relaxed 19 defect structures with PBEsol, and then, with r²SCAN+rVV10, the best at each charge that the defect held. A relaxation stops, often at its first step in the second functional, once it is predicted to gain under 4 meV more in the first or 8 meV in the second (16 after its first step), and that gain is counted. One that runs out of steps may have up to 50 meV left. The size correction (after Kumagai and Oba) uses a static permittivity of 32 to over 200 by axis. Across a direct gap of only 0.29 eV that permittivity may be too large, and so the correction too small. It may also be unconverged. Of the structures in PBEsol, 4 began from random distortions, at a charge of −1. Where PBEsol left other forms near the best there, the lowest few were relaxed in r²SCAN+rVV10 too. That stage found no clearly lower state that is counted.", "Only the nearest neighbours are listed, so longer bonds may be left out.", "Every value leaves out spin–orbit coupling, which in r²SCAN+rVV10 narrows the host's gap by 0.16 eV (59%).", "The host was relaxed with its symmetry kept. On a coarser k-mesh that both codes took, VASP's gap with the supercell's PAW files differs from our DFT code's in HSE06 by −0.080 eV (−18.4%), and in DD-RSH-CAM by −0.078 eV (−27.9%). The conduction-band bottom is set by our DFT code's gap, so depths below it from VASP's cells would change by as much against VASP's own.", "DD-RSH-CAM's share of exact exchange comes from the electronic permittivity in r²SCAN, and wasn't made self-consistent. Fitted to the screening in the random-phase approximation on r²SCAN's bands, its inverse range is 1.18 Å⁻¹.", "Spin–orbit coupling closes the host's gap in r²SCAN, or nearly does, and may invert its bands, so that gap's change may understate how far the edges move.", "The search can still miss a lower structure. In 91 settled defects of a random sample, twelve further random starting structures at each charge that they held lowered the least energy at some Fermi level by over 0.1 eV in 11, in r²SCAN's first supercell. The median of those falls was 0.4 eV (17% of the gap), and the largest 1.9 eV. Counting unstable charges too, 27 of 424 states fell by over 0.1 eV. This record's values include no such further random structures.", "To scale any error here, 0.1 eV is 23% of this crystal's gap in HSE06. The tests and other runs of ours that the methods' notes cite mostly used earlier builds of the programs."], "on r²SCAN+rVV10": ["Aligned by the mean electrostatic potential, HSE06's valence-band top lies 0.16 eV below r²SCAN+rVV10's, and its conduction-band bottom 0.02 eV above r²SCAN+rVV10's, whose gap is 0.26 eV with the supercell's settings. Unless it is said below, a deep level stays put while those edges move, so its depth changes by that edge's shift.", "With r²SCAN+rVV10, VASP also relaxed the states that are stable or nearly so in a larger supercell, of 95 atoms whose images lie 14.9 Å apart, and corrected them likewise. That changed their energies by +0.04 eV at −1. In that cell they and the perfect crystal were last relaxed with four k-points in place of one, which by itself changed their energies by up to 0.11 eV. The results include those changes, while the structures are the first cell's. Any other charge takes the change of the nearest one that was repeated. Counting from the valence-band top, the first cell alone gave (0/−1) shallow, under 0.01 eV from the valence-band top by a hydrogen-like model.", "The level (0/−1) is shallow: no deeper state of its hole was found by a search that began in PBEsol, and a hydrogen-like model with a calculated band mass of 0.13 free-electron masses binds it by under 0.01 eV.", "At a charge of −1, it has 6 Te at 3.12 to 3.16 Å, where Sb had 6 Te at 3.00 to 3.17 Å.", "With the Fermi level less than 0.07 eV below the conduction-band bottom its energy is below zero, so it would form until it had pushed the Fermi level back.", "The chemical potentials rest on energies at 0 K in r²SCAN+rVV10, by our DFT code, of the elements, the host and any competing phases, each relaxed within its symmetry and searched for lower magnetic states in small cells. Those phases were picked from lists of known and predicted crystals by earlier calculations and learned potentials' estimates, so one may have been missed. Unmeasured cells that seem to be only the host with a little of the guest weren't counted."], "on HSE06": ["Our DFT code then relaxed the perfect cell and two of the defect's structures in HSE06, on the same lattice but without dispersion forces. The perfect cell's atoms moved by up to 0.03 Å, which gained 0.04 eV, and the defect's structures were given the same moves beforehand. The valence-band top and the gap of 0.47 eV are HSE06's by our DFT code for the crystal's own cell, whose atoms were relaxed likewise, but on a k-mesh and with its symmetry kept. That widened the gap by 0.04 eV.", "At each structure's end our DFT code searched for a lower electronic state, with the net spin free. The atoms were held in that search, so it can miss a state that is lower only once they have moved. For the states that count it found none more than 0.03 eV lower.", "With r²SCAN+rVV10, VASP also relaxed the states that are stable or nearly so in a larger supercell, of 95 atoms whose images lie 14.9 Å apart, and corrected them likewise. That changed their energies by +0.04 eV at −1. In that cell they and the perfect crystal were last relaxed with four k-points in place of one, which by itself changed their energies by up to 0.11 eV. HSE06 wasn't run in that cell, and its energies at those charges are given the same changes. Any other charge takes the change of the nearest one that was repeated.", "As the Fermi level rises through the gap, the defect's charge goes from 0 to −1. (0/−1) is shallow: no deeper state of its hole was found, and a hydrogen-like model with a calculated band mass of 0.13 free-electron masses binds it by under 0.01 eV. No positive state was found to be stable in the gap.", "Counting from the valence-band top, the study from r²SCAN+rVV10's energies, in HSE06's gap of 0.43 eV on r²SCAN's structure, has (0/−1) shallow, under 0.01 eV from the valence-band top by a hydrogen-like model.", "At a charge of −1, it has 6 Te at 3.15 Å, where Sb had 6 Te at 2.99 to 3.16 Å.", "In HSE06 some of the charge is in a band at a charge of 0, so that state is left out.", "The defect's own relaxation in HSE06 gained 0.01 eV at −1.", "These further numbers aren't settled. A state at a charge of 0 isn't counted, since some of the charge is in a band. If it is counted, then by HSE06's own states, at 0 and −1, (0/−1) lies 0.18 eV inside the valence band. The energy of so spread a hole depends on the cell. At its one k-point, the perfect crystal's highest filled level lies 0.29 eV below the valence-band top, and the hole gains up to 0.08 eV by exchange with itself.", "A shallow level's depth isn't the hybrid's own, since the model takes the mass and permittivity that the study in r²SCAN used."], "on DD-RSH-CAM": ["Our DFT code then relaxed the perfect cell and two of the defect's structures in DD-RSH-CAM, on the same lattice but without dispersion forces. The perfect cell's atoms moved by up to 0.01 Å, which gained 0.00 eV, and the defect's structures were given the same moves beforehand. The valence-band top and the gap of 0.28 eV are DD-RSH-CAM's by our DFT code for the crystal's own cell, whose atoms were relaxed likewise, but on a k-mesh and with its symmetry kept. That hardly changed the gap. DD-RSH-CAM's share of exact exchange falls from 100% at short range to 3% at long range, which is the inverse of the crystal's electronic permittivity, and is half way between at 0.4 Å.", "At each structure's end our DFT code searched for a lower electronic state, with the net spin free. The atoms were held in that search, so it can miss a state that is lower only once they have moved. For the states that count it found none more than 0.03 eV lower.", "With r²SCAN+rVV10, VASP also relaxed the states that are stable or nearly so in a larger supercell, of 95 atoms whose images lie 14.9 Å apart, and corrected them likewise. That changed their energies by +0.04 eV at −1. In that cell they and the perfect crystal were last relaxed with four k-points in place of one, which by itself changed their energies by up to 0.11 eV. DD-RSH-CAM wasn't run in that cell, and its energies at those charges are given the same changes. Any other charge takes the change of the nearest one that was repeated.", "As the Fermi level rises through the gap, the defect's charge goes from 0 to −1. (0/−1) is shallow: no deeper state of its hole was found, and a hydrogen-like model with a calculated band mass of 0.13 free-electron masses binds it by under 0.01 eV. No positive state was found to be stable in the gap.", "Counting from the valence-band top, the study from r²SCAN+rVV10's energies, in HSE06's gap of 0.4 eV, has (0/−1) shallow, under 0.01 eV from the valence-band top by a hydrogen-like model.", "At a charge of −1, it has 6 Te at 3.15 Å, where Sb had 6 Te at 2.99 to 3.17 Å.", "In DD-RSH-CAM some of the charge is in a band at a charge of 0, so that state is left out.", "The defect's own relaxation in DD-RSH-CAM gained 0.01 eV at −1.", "These further numbers aren't settled. A state at a charge of 0 isn't counted, since some of the charge is in a band. If it is counted, then by DD-RSH-CAM's own states, at 0 and −1, (0/−1) lies 0.22 eV inside the valence band. The energy of so spread a hole depends on the cell. At its one k-point, the perfect crystal's highest filled level lies 0.30 eV below the valence-band top, and the hole gains up to 0.05 eV by exchange with itself.", "A shallow level's depth isn't the hybrid's own, since the model takes the mass and permittivity that the study in r²SCAN used."]}, "run_times": ["HSE06 single point, with a search for lower states, in our DFT code (50 atoms): 193 s on 8 vCPUs (AMD EPYC).", "HSE06 relaxation, with a search for lower states, in our DFT code, 3 runs (50 atoms): 161 to 704 s each on 8 vCPUs (AMD EPYC, Intel Xeon).", "HSE06 band edges of the host in our DFT code (5 atoms): 8 s on 16 vCPUs (AMD EPYC).", "HSE06 relaxation of the host's own cell in our DFT code (5 atoms): 22 s on 8 vCPUs (Intel Xeon).", "HSE06 band edges of the host in our DFT code (5 atoms): 18 s on 8 vCPUs (Intel Xeon).", "DD-RSH-CAM single point, with a search for lower states, in our DFT code (50 atoms): 222 s on 8 vCPUs (AMD EPYC).", "DD-RSH-CAM relaxation, with a search for lower states, in our DFT code, 3 runs (50 atoms): 157 to 496 s each on 8 vCPUs (AMD EPYC).", "DD-RSH-CAM band edges of the host in our DFT code (5 atoms): 7 s on 16 vCPUs (AMD EPYC).", "DD-RSH-CAM relaxation of the host's own cell in our DFT code (5 atoms): 43 s on 8 vCPUs (Intel Xeon).", "DD-RSH-CAM band edges of the host in our DFT code (5 atoms): 16 s on 8 vCPUs (AMD EPYC).", "HSE06 single point of a reference in our DFT code, 2 runs (1 to 2 atoms): 12 to 18 s each on 8 vCPUs (AMD EPYC).", "r²SCAN+rVV10 single point, with a search for lower states, in our DFT code, 2 runs (50 atoms): 50 to 55 s each on 8 vCPUs (AMD EPYC, Intel Xeon).", "r²SCAN+rVV10 single point of a reference in our DFT code, 2 runs (1 to 2 atoms): 3 to 5 s each on 8 vCPUs (AMD EPYC)."]}